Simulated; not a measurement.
{"formula": "Na4Sc3NpS8", "space_group": "R-3m", "property": "Bader charges", "method": {"name": "r²SCAN, with Bader's analysis of the density", "program": "our DFT code", "known_error": "In our tests on over 100 crystals, our DFT code's and VASP's mean charges of an element differed by 0.01 e in the median, and by about 0.3 e at most, in perchlorates, where our DFT code's match a calculation with all the electrons."}, "notes": ["A Bader charge is not an oxidation state: in a salt it's usually smaller, and in an alloy it also counts how the atoms share the space.", "Our own script averages the atoms' charges, and gives any maximum of the density on a bond between two like atoms of a non-metal or metalloid to those atoms.", "The values leave out spin–orbit coupling.", "The remaining notes are on the crystal's structure and ground state.", "A partly filled 5f shell has several states in r²SCAN, and a calculation can end in one that is up to 0.1 eV per atom above the lowest, with another gap and another ranking of the magnetic orders.", "The ground state's moments on neptunium are the spins alone, without the orbital moments that spin–orbit coupling brings. The real moments on neptunium, and their order, may be quite different, or they may vanish.", "r²SCAN puts the filled 5f levels of neptunium too high and the empty ones too low, so the real gap may be much wider than r²SCAN's.", "With spin–orbit coupling a gap in r²SCAN is usually too narrow, so it needn't be nearer the real one than the gap without.", "r²SCAN can choose the wrong magnetic order, or give one to a crystal that really has none."], "caution": "The crystal's structure or ground state is in some doubt; see the notes after the results.", "structure": {"cell": {"a": 7.701, "c": 19.728}, "sites": [["Na", "3a", 0, 0, 0], ["Na", "9e", 0.5, 0, 0], ["Sc", "9d", 0.5, 0, 0.5], ["Np", "3b", 0, 0, 0.5], ["S", "6c", 0, 0, 0.2387], ["S", "18h", 0.1585, 0.8415, 0.0927]], "relaxed_in": "r²SCAN", "starting_structure": "a calculated one from the Alexandria database"}, "values": {"mean_charges_e": {"Na": 0.86, "Sc": 1.88, "Np": 1.88, "S": -1.37}, "mean_basin_volumes_Å3": {"Na": 9.2, "Sc": 10.4, "Np": 19.8, "S": 31.3}}, "ground_state": {"method": "r²SCAN", "program": "our DFT code", "energy_above_hull_meV_per_atom": 20, "magnetic_order": "antiferromagnetic", "kind_of_order_is_decided_in_this_method": false}, "notes_on_the_results": {"notes": ["The remaining notes are on the crystal's structure and ground state.", "The magnetic order is undecided, since the states that were compared may fill their orbitals differently."]}, "run_times": {"this_property": ["Our DFT code, r²SCAN single point with Bader charges (32 atoms, 64 k-points, spin-polarised): 54 s on 16 vCPUs (Intel Xeon)."]}}